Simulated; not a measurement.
{"formula": "YbRu", "space_group": "Pm-3m", "property": "plasma frequency and Fermi velocity", "method": {"name": "r²SCAN", "program": "The DFT code and BoltzTraP2 26.3.1", "known_error": "In our tests on 28 metals, its plasma frequencies missed the measured ones by 13% in the median and were mostly too high, most of all in the magnets Fe and FeSn, at 1.7 and 2.6 times the measured."}, "notes": ["BoltzTraP2 interpolated the bands from 4285 irreducible k-points. The sums over the Fermi surface are at 300 K, without spin–orbit coupling. The plasma frequency is Drude's, unscreened. All electrons are taken to have one mean free path λ, which isn't calculated. Correlations that make electrons heavier are left out.", "These are the figures of the magnetic order that is given, and can change much with that order.", "The remaining notes are on the crystal's structure and ground state.", "r²SCAN binds trivalent Yb too weakly, by about 0.6 eV for each Yb atom beyond its usual error, and divalent YbCl₂ by 0.4, in our tests against measurement. It also puts Yb's filled 4f levels too high, which narrows the gap of a compound of divalent Yb or closes it.", "r²SCAN can give a metal moments that are too large, or that the real one lacks, and can choose the wrong order."], "values": {"plasma_frequency_eV": 6.43, "rms_fermi_velocity_1e5_m_per_s": 4.41, "resistivity_times_mean_free_path_1e-16_ohm_m2": 6.94}, "structure": {"cell": {"a": 3.331}, "sites": [["Yb", "1a", 0, 0, 0], ["Ru", "1b", 0.5, 0.5, 0.5]], "relaxed_in": "r²SCAN", "starting_structure": "a calculated one from the Materials Project"}, "ground_state": {"method": "r²SCAN", "program": "dft", "energy_above_hull_meV_per_atom": 140, "magnetic_order": "antiferromagnetic"}, "notes_on_the_results": {"notes": ["On their own k-mesh, these sums have 1.51 states per eV and atom at the Fermi level."]}, "run_times": {"this_property": ["r²SCAN single point with band energies, 3 runs (4 atoms, 14×14×14 k-mesh, spin-polarised): from 2.0 min (bands at 45 k-points) to 2.4 min (bands at 256 k-points) on 4 vCPUs (AMD EPYC), summing to 6.4 min.", "r²SCAN single point with band energies, 15 runs (4 atoms, 14×14×14 k-mesh, spin-polarised): from 28 s (bands at 320 k-points) to 73 s (bands at 714 k-points) on 16 vCPUs (AMD EPYC), summing to 9.8 min.", "BoltzTraP2, band interpolation and Boltzmann transport, 5 runs (4 atoms, 14 bands): from 13 s (45 irreducible k-points) to 61 s (1,540 irreducible k-points) on 4 vCPUs (AMD EPYC), summing to 2.5 min.", "BoltzTraP2, band interpolation and Boltzmann transport (4 atoms, 14 bands, 4,285 irreducible k-points): 5.3 min on 32 vCPUs (AMD EPYC).", "Together these used 6.0 vCPU-hours."]}}